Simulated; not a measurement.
{"material": "amorphous SiO₂/largely crystalline HfO₂ with an oxide layer of 75% Ca and 25% In", "family": "dipole layers between amorphous silica and largely crystalline hafnia", "design": {"dopant": "In", "codopant": "Ca", "share": 75}, "added_cations_1e14_per_cm2": {"Ca": 5.44, "In": 1.81}, "method": "Learned potentials made this structure. NEP89 quenched the two films, and PET-MAD relaxed them, and then, with every mass set to 25 u, melted the middle of the stack at 5000 K, held it at 3200 K for 4.5 ps, cooled it to 1400 K in 9 ps and then to 100 K, and relaxed it. r²SCAN at 500 eV (PAW, Γ point, dipole correction) then relaxed it for up to 12 steps, towards 0.12 eV/Å. Atoms tagged 0 stayed where the potentials put them, and those tagged 2 moved as one body. The undoped stacks' and crystalline oxides' values were calculated beforehand in the DFT code, with the same PAW files. A threshold shift is the vacuum step of a blank, which is the same stack with a layer of HfO₂, less this stack's.", "check_against_measurements": "This method missed its check: for six elements, differences between mean shifts were 0.32 V off, where 0.25 was allowed and predicting no change gives 0.44. That supports a large change's direction, and not its size. The other quantities are unchecked. No measured shift was compared for Ca. No measured shift was compared for In.", "limits": "There is no silicon channel, gate metal or fixed charge, and the layer was put at the interface by hand. The potentials have no explicit long-range electrostatics. PET-MAD's energies favour large dipoles more than r²SCAN's do, so it probably exaggerates differences between layers. The slab's free faces can set its gap. The melt's height is fixed by an assumed volume for each oxide, which the added thickness mostly repeats.", "note": "This is one small glass. Its step scatters from glass to glass by 0.6 to 1.2 V, depending on the layer, so only the mean of many is a prediction. A state's shares are as the DFT code divides it among the atoms, and another division would give other shares.", "zero_of_the_shifts": "The blank only adds HfO₂ to HfO₂, which should shift nothing, yet its vacuum step lies 0.26 ± 0.05 V from that of the stack with no layer, for an unknown cause. So the zero of these shifts is unsure by about that much, and those from the blank were mostly more negative than the measured ones.", "threshold_shift_of_all_cells_V": {"mean": -0.703, "standard_error": 0.071, "cells": 127, "mean_from_the_stack_with_no_layer": -0.442}, "r2SCAN": {"vacuum_step_hafnia_less_silica_eV": -1.085, "slab_gap_eV": 3.967, "highest_filled_state_shares": {"O": 0.94, "Si": 0.0, "Hf": 0.03, "Ca": 0.01, "In": 0.02}, "lowest_empty_state_shares": {"O": 0.61, "Si": 0.07, "Hf": 0.05, "Ca": 0.09, "In": 0.18}, "threshold_shift_V": -0.559, "largest_force_left_eV_per_angstrom": 0.111, "dopants": {"Ca": {"effective_coordination_number": 5.09, "oxygen_bond_angstrom": 2.375, "share_of_its_oxygens_on_Si": 0.44, "share_of_its_oxygens_on_Hf": 0.68}, "In": {"effective_coordination_number": 4.35, "oxygen_bond_angstrom": 2.091, "share_of_its_oxygens_on_Si": 0.62, "share_of_its_oxygens_on_Hf": 0.38}}, "Si_O_Si_bridges": 43, "oxygens_on_one_Si": 10, "O_O_bonds": 0}, "structure_from_the_learned_potentials": {"cell_angstrom": [10.5, 10.5, 29.0], "elements": "O Si Si O O Si Si O O Si O O Si O O O O O Si O O O O O O O O O Si O O Si O O O Si Si O O O Si O O O Si O O Si O O Si Si Si O Si O O O O Si O O Si Si Si O Si Si O O O O O O Hf O Hf Hf O O O O Hf Hf O Hf O O O O O O Hf Hf O O Hf Hf O O Hf O O Hf Hf O O O O Hf Hf O O Hf O O Hf O O O O O Hf O O Hf O Hf O Hf O O O O Hf O O O Hf O O O O Hf Ca Ca Ca O Ca In O O O O Ca Ca O O In O O", "tags": "01110100000101101000111101010101000000001111011110100011100101011101100111221122212122111222121122112212222111121121112212121211122222121122112111111111111111111", "positions_angstrom": [[0.079, 10.281, 7.845], [7.404, 3.314, 12.608], [7.017, 5.692, 10.959], [1.215, 3.71, 9.999], [1.404, 2.57, 7.641], [5.849, 3.802, 8.949], [5.028, 10.358, 7.209], [2.867, 2.865, 5.531], [10.083, 4.404, 7.864], [9.795, 4.608, 6.253], [2.537, 8.238, 8.613], [5.842, 2.889, 12.222], [1.362, 2.436, 6.019], [9.387, 0.507, 12.468], [1.711, 4.784, 12.355], [9.0, 10.304, 5.685], [7.888, 6.912, 10.359], [5.268, 10.115, 8.788], [1.043, 3.939, 8.441], [8.203, 4.44, 5.902], [8.751, 9.222, 9.551], [5.681, 6.395, 11.504], [0.659, 2.331, 12.01], [0.698, 9.007, 10.426], [4.459, 1.349, 6.905], [0.883, 7.271, 13.012], [0.972, 0.906, 5.629], [4.248, 8.595, 10.93], [0.024, 10.211, 6.207], [6.461, 7.117, 16.04], [4.045, 9.175, 6.676], [4.762, 2.225, 11.196], [6.815, 3.069, 7.685], [0.403, 8.743, 5.686], [2.076, 5.134, 8.046], [9.358, 0.05, 8.897], [3.682, 5.298, 8.268], [0.218, 3.483, 5.492], [10.279, 6.094, 5.803], [7.656, 1.917, 5.566], [4.694, 7.529, 12.095], [8.686, 8.398, 12.257], [7.549, 4.975, 12.379], [3.269, 2.817, 11.542], [0.621, 7.326, 6.426], [4.652, 5.009, 9.527], [7.673, 2.743, 14.079], [5.197, 9.814, 10.397], [6.648, 9.336, 10.912], [2.228, 7.192, 6.215], [1.764, 6.416, 11.983], [4.264, 2.882, 6.377], [7.805, 0.562, 6.431], [8.265, 0.832, 7.976], [9.731, 1.715, 11.463], [5.256, 2.496, 9.688], [7.018, 4.538, 9.831], [6.435, 10.212, 6.426], [4.238, 3.925, 7.634], [5.92, 5.634, 16.387], [4.31, 6.599, 7.514], [1.473, 6.581, 10.393], [3.308, 7.849, 7.224], [1.748, 3.397, 11.479], [1.133, 7.874, 9.369], [9.878, 1.149, 9.97], [7.058, 3.302, 6.114], [8.019, 8.486, 10.788], [3.326, 6.685, 12.461], [5.545, 3.432, 5.497], [0.199, 7.421, 8.01], [8.504, 2.758, 11.545], [4.502, 1.793, 17.78], [3.151, 10.47, 15.98], [4.229, 3.733, 21.982], [0.347, 3.736, 23.456], [5.946, 8.952, 19.313], [3.311, 7.245, 17.884], [5.644, 5.488, 21.499], [3.115, 5.483, 21.694], [2.789, 0.232, 23.505], [4.759, 5.622, 17.601], [6.892, 1.982, 23.082], [0.43, 5.366, 19.39], [8.366, 5.484, 21.694], [6.893, 8.982, 23.082], [9.664, 0.219, 19.787], [1.741, 0.255, 19.562], [9.621, 2.028, 17.89], [8.038, 7.232, 23.506], [5.598, 3.736, 23.454], [5.642, 1.986, 21.497], [3.225, 0.162, 18.096], [1.644, 8.981, 23.084], [7.216, 9.044, 17.695], [7.931, 0.438, 15.873], [1.643, 5.482, 23.085], [4.23, 7.234, 21.983], [3.171, 7.164, 15.888], [10.142, 7.275, 19.849], [1.643, 1.982, 23.082], [0.348, 0.236, 23.456], [1.801, 1.695, 17.518], [9.481, 3.733, 21.982], [9.48, 7.235, 21.982], [0.347, 7.238, 23.458], [0.393, 1.987, 21.499], [9.153, 7.374, 15.598], [4.56, 8.991, 17.816], [8.355, 7.356, 17.363], [5.836, 5.452, 19.455], [3.116, 8.982, 21.694], [1.958, 5.884, 18.242], [8.444, 3.69, 18.229], [8.039, 0.232, 23.505], [0.24, 2.368, 15.057], [8.305, 0.302, 17.844], [1.588, 3.633, 19.434], [2.788, 7.23, 23.507], [3.115, 1.985, 21.693], [4.436, 7.178, 19.79], [8.365, 8.984, 21.694], [1.94, 1.608, 15.526], [2.789, 3.732, 23.508], [9.655, 3.699, 19.883], [9.479, 0.234, 21.981], [7.14, 4.991, 17.241], [5.764, 2.0, 19.345], [4.477, 0.196, 19.83], [4.228, 0.234, 21.981], [5.597, 0.237, 23.455], [0.394, 5.488, 21.5], [8.366, 1.984, 21.692], [5.597, 7.236, 23.458], [0.401, 9.124, 19.366], [0.394, 8.986, 21.498], [0.543, 10.079, 14.39], [4.512, 3.762, 19.804], [6.894, 5.482, 23.084], [5.644, 8.986, 21.499], [7.016, 7.078, 19.222], [7.031, 3.806, 19.649], [8.039, 3.732, 23.507], [0.582, 1.941, 19.323], [3.35, 5.202, 14.462], [6.014, 2.447, 15.707], [0.78, 8.327, 15.749], [4.718, 0.611, 11.258], [7.632, 7.179, 13.935], [0.144, 9.196, 12.483], [6.961, 0.286, 19.434], [7.092, 2.181, 17.7], [5.458, 4.741, 15.16], [5.371, 8.095, 13.431], [3.147, 3.708, 17.882], [4.744, 8.817, 15.464], [9.723, 9.047, 17.692], [1.93, 8.733, 18.039], [9.284, 1.096, 14.518], [3.122, 3.153, 15.411], [9.504, 5.496, 17.956]]}, "structure_after_r2SCAN": {"cell_angstrom": [10.5, 10.5, 29.0], "elements": "O Si Si O O Si Si O O Si O O Si O O O O O Si O O O O O O O O O Si O O Si O O O Si Si O O O Si O O O Si O O Si O O Si Si Si O Si O O O O Si O O Si Si Si O Si Si O O O O O O Hf O Hf Hf O O O O Hf Hf O Hf O O O O O O Hf Hf O O Hf Hf O O Hf O O Hf Hf O O O O Hf Hf O O Hf O O Hf O O O O O Hf O O Hf O Hf O Hf O O O O Hf O O O Hf O O O O Hf Ca Ca Ca O Ca In O O O O Ca Ca O O In O O", "tags": "01110100000101101000111101010101000000001111011110100011100101011101100111221122212122111222121122112212222111121121112212121211122222121122112111111111111111111", "positions_angstrom": [[0.079, 10.281, 7.845], [7.381, 3.268, 12.601], [7.039, 5.626, 10.903], [1.188, 3.672, 9.986], [1.404, 2.57, 7.641], [5.821, 3.765, 8.934], [5.028, 10.358, 7.209], [2.867, 2.865, 5.531], [10.083, 4.404, 7.864], [9.795, 4.608, 6.253], [2.537, 8.238, 8.613], [5.85, 2.826, 12.153], [1.362, 2.436, 6.019], [9.365, 0.443, 12.454], [1.663, 4.722, 12.299], [9.0, 10.304, 5.685], [7.901, 6.848, 10.284], [5.268, 10.115, 8.788], [1.043, 3.939, 8.441], [8.203, 4.44, 5.902], [8.755, 9.194, 9.5], [5.683, 6.309, 11.379], [0.692, 2.23, 11.984], [0.71, 9.018, 10.366], [4.459, 1.349, 6.905], [0.884, 7.221, 12.959], [0.972, 0.906, 5.629], [4.257, 8.525, 10.849], [0.024, 10.211, 6.207], [6.527, 6.543, 15.792], [4.045, 9.175, 6.676], [4.754, 2.167, 11.153], [6.815, 3.069, 7.685], [0.403, 8.743, 5.686], [2.076, 5.134, 8.046], [9.358, 0.05, 8.897], [3.682, 5.298, 8.268], [0.218, 3.483, 5.492], [10.279, 6.094, 5.803], [7.656, 1.917, 5.566], [4.696, 7.421, 11.982], [8.727, 8.317, 12.165], [7.544, 4.924, 12.343], [3.269, 2.773, 11.51], [0.621, 7.326, 6.426], [4.632, 4.976, 9.528], [7.582, 2.638, 14.064], [5.207, 9.762, 10.379], [6.661, 9.276, 10.866], [2.228, 7.192, 6.215], [1.75, 6.362, 11.929], [4.264, 2.882, 6.377], [7.805, 0.562, 6.431], [8.265, 0.832, 7.976], [9.732, 1.662, 11.481], [5.214, 2.445, 9.639], [7.017, 4.455, 9.805], [6.435, 10.212, 6.426], [4.238, 3.925, 7.634], [5.785, 5.137, 16.013], [4.31, 6.599, 7.514], [1.429, 6.553, 10.35], [3.308, 7.849, 7.224], [1.739, 3.321, 11.444], [1.132, 7.859, 9.344], [9.867, 1.133, 9.975], [7.058, 3.302, 6.114], [8.028, 8.424, 10.72], [3.326, 6.587, 12.332], [5.545, 3.432, 5.497], [0.199, 7.421, 8.01], [8.538, 2.739, 11.582], [4.324, 1.318, 17.419], [3.116, 10.007, 15.669], [4.034, 3.186, 21.562], [0.152, 3.189, 23.036], [5.81, 8.37, 18.944], [3.131, 6.733, 17.538], [5.449, 4.941, 21.079], [2.92, 4.936, 21.274], [2.594, -0.315, 23.085], [4.554, 5.169, 17.17], [6.698, 1.435, 22.662], [0.189, 4.821, 18.956], [8.171, 4.936, 21.274], [6.698, 8.434, 22.662], [9.486, -0.289, 19.387], [1.566, -0.239, 19.212], [9.459, 1.487, 17.441], [7.843, 6.684, 23.086], [5.403, 3.189, 23.034], [5.447, 1.439, 21.077], [3.066, -0.336, 17.742], [1.449, 8.433, 22.664], [7.106, 8.498, 17.351], [7.923, -0.206, 15.477], [1.448, 4.935, 22.665], [4.035, 6.686, 21.563], [3.026, 6.759, 15.545], [9.861, 6.763, 19.316], [1.448, 1.435, 22.662], [0.153, -0.311, 23.036], [1.64, 1.162, 17.141], [9.286, 3.186, 21.562], [9.285, 6.687, 21.562], [0.152, 6.69, 23.038], [0.198, 1.44, 21.079], [9.213, 6.906, 15.382], [4.412, 8.456, 17.498], [8.404, 6.903, 17.138], [5.655, 4.854, 19.028], [2.921, 8.435, 21.274], [1.715, 5.398, 17.828], [8.217, 3.088, 17.825], [7.844, -0.316, 23.085], [0.199, 2.184, 14.88], [8.141, -0.241, 17.49], [1.383, 3.131, 19.023], [2.593, 6.683, 23.087], [2.92, 1.438, 21.273], [4.257, 6.612, 19.396], [8.17, 8.436, 21.274], [1.804, 1.089, 15.13], [2.594, 3.185, 23.088], [9.464, 3.136, 19.458], [9.284, -0.313, 21.561], [6.716, 4.156, 16.899], [5.605, 1.428, 18.96], [4.296, -0.321, 19.441], [4.034, -0.314, 21.561], [5.402, -0.31, 23.035], [0.199, 4.94, 21.08], [8.171, 1.437, 21.272], [5.402, 6.689, 23.038], [0.268, 8.643, 18.986], [0.199, 8.439, 21.078], [0.74, 9.95, 14.201], [4.32, 3.24, 19.382], [6.699, 4.935, 22.664], [5.449, 8.439, 21.079], [6.852, 6.485, 18.818], [6.86, 3.203, 19.303], [7.844, 3.185, 23.087], [0.398, 1.424, 18.906], [3.154, 4.778, 14.252], [5.55, 2.144, 15.409], [0.817, 7.947, 15.361], [4.723, 0.552, 11.258], [7.667, 7.043, 13.808], [0.146, 9.166, 12.368], [6.784, -0.288, 19.096], [6.92, 1.531, 17.308], [5.266, 4.403, 14.708], [5.435, 7.986, 13.272], [2.942, 3.202, 17.519], [4.684, 8.423, 15.259], [9.635, 8.639, 17.32], [1.794, 8.258, 17.681], [9.093, 1.072, 14.488], [3.124, 2.578, 15.004], [9.222, 4.89, 17.532]]}, "run_times": ["melt and quench of 2 cells with the learned potential PET-MAD, 64 runs (161 atoms): 2,178 to 7,550 s each on 4 vCPUs (AMD EPYC, Intel Xeon).", "r²SCAN relaxation, 127 runs (161 atoms): 115 to 838 s each on 16 vCPUs (AMD EPYC, Intel Xeon).", "HSE06 single point, 4 runs (161 atoms): 594 to 730 s each on 16 vCPUs (AMD EPYC)."]}